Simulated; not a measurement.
{"formula": "Pb3VCl8", "space_group": "C222", "property": "relaxed structure and formation energy", "method": {"name": "r²SCAN+U+rVV10 (U = 1 eV on V)", "program": "dft", "known_error": "On oxides and halides with a U in our tests, it missed measured formation enthalpies by 0.03 eV per atom and volumes by 2% on average. Its competing phases and elements may have used any of our builds. Put on one zero, their energies agreed within 0.13 meV per atom in nine of ten, but about one magnetic run in fifty ended in another state."}, "notes": ["A learned potential took the relaxation's first steps, and DFT finished it. No distortion of lower symmetry was looked for, except any that an order of spins or orbitals brings, so the crystal may be unstable against one.", "The values with spin–orbit coupling rest on a further run, with no atom moved and the spins started along c. All the others leave it out. In our tests on four compounds of Pb, formation energies lay 0.12 eV per atom below measured enthalpies on average without the coupling, and 0.03 below with it.", "The hull is built from a list of measured and predicted phases of these elements, in the same method. Most of those were relaxed by a learned potential and then loosely by DFT, which in a few left the potential's cell as it was.", "The energies of the metals with a U, and of O₂, F₂ and Cl₂, each have a shift that is fitted to measured formation enthalpies.", "A label such as Pb1 counts that element's sites, in the structure's order.", "The formation energy is relative to fcc Pb, V's fitted energy and Cl₂'s fitted energy.", "Our list of phases has no other structure of this formula, so none was compared.", "In our tests on five chlorides and bromides, the gap in r²SCAN with a U was up to 1.5 eV too narrow.", "With spin–orbit coupling a gap in r²SCAN+U+rVV10 is usually too narrow, so it needn't be nearer the real one than the gap without.", "r²SCAN+U+rVV10 can choose the wrong magnetic order, or give one to a crystal that really has none."], "caution": "Some of these results are doubtful; see the notes after them.", "values": {"formation_energy_eV_per_atom": -1.345, "energy_above_hull_meV_per_atom": 102, "band_gap_eV": 1.94, "gap_is_direct": false, "least_direct_gap_eV": 1.97, "density_g_per_cm3": 4.22, "volume_Å3_per_atom": 31.36, "magnetic_order": "ferromagnetic", "kind_of_order_is_decided_in_this_method": false, "net_moment_μB_per_formula_unit": 3.0, "formation_energy_with_spin_orbit_eV_per_atom": -1.268, "band_gap_with_spin_orbit_eV": 1.17, "dimensions_of_bonding": 3, "is_polar": false, "nearest_neighbours_Å": {"V–Cl": 2.51, "Pb–Cl": 2.83}, "neighbours": {"Pb1": "6 Cl (2 at 2.89 and 4 at 2.91 Å) [PbCl₆ octahedron, angles 77 to 103°]", "Pb2": "6 Cl (2 at 2.83, 2 at 2.89 and 2 at 2.90 Å) [PbCl₆ octahedron, angles 76 to 98°]", "V": "6 Cl (2 at 2.51 and 4 at 2.53 Å) [VCl₆ octahedron]", "Cl1": "3 Pb at 2.89 Å", "Cl2": "1 V at 2.51 Å and 2 Pb at 2.83 Å", "Cl3": "1 V at 2.53 Å and 2 Pb at 2.90 and 2.91 Å"}, "lowest_mixture_of_other_formulas": [{"formula": "PbCl2", "space_group": "Pnma", "share_of_atoms": 0.75, "formation_energy_eV_per_atom": -1.389, "structure_is_from": "the Materials Project"}, {"formula": "VCl2", "space_group": "P-3m1", "share_of_atoms": 0.25, "formation_energy_eV_per_atom": -1.623, "structure_is_from": "the Materials Project"}], "energy_above_that_mixture_meV_per_atom": 102}, "structure": {"cell": {"a": 7.975, "b": 11.629, "c": 8.115}, "sites": [["Pb", "2a", 0, 0, 0], ["Pb", "4k", 0.25, 0.25, 0.7426], ["V", "2d", 0, 0, 0.5], ["Cl", "4g", 0, 0.2488, 0], ["Cl", "4h", 0, 0.2155, 0.5], ["Cl", "8l", 0.2261, 0.0017, 0.719]], "relaxed_in": "r²SCAN+U+rVV10 (U = 1 eV on V)", "before_relaxation": {"source": "a calculated one from the Alexandria database", "space_group": "C222", "cell": {"a": 8.122, "b": 12.187, "c": 8.154}, "sites": [["Pb", "2a", 0, 0, 0], ["Pb", "4k", 0.25, 0.25, 0.7414], ["V", "2d", 0, 0, 0.5], ["Cl", "4g", 0, 0.2395, 0], ["Cl", "4h", 0, 0.2048, 0.5], ["Cl", "8l", 0.221, 0.0097, 0.7166]]}}, "notes_on_the_results": {"notes": ["Another state ties with parallel spins, which are shown by convention.", "Through its 6 Cl, Pb1 shares edges with 4 Pb and 2 V. Through its 6 Cl, Pb2 shares edges with 2 Pb and 2 V, and corners with 4 Pb (Pb–Cl–Pb 164 to 179°). Through its 6 Cl, V shares edges with 6 Pb.", "The magnetic order is undecided, since the lowest states are too close to rank with confidence. The spins lie 7.1 Å or more apart and hardly couple, so they would be paramagnetic at all but the lowest temperatures.", "The gap depends on the order: in r²SCAN+U+rVV10 and on the same k-points, another state, with opposed spins and no net moment, has a gap that is 0.09 eV wider.", "Occupations of the d shells' natural orbitals, out of 1 for each spin, with U = 1 eV on V: V, majority 0.99 × 3, 0.15 × 2 and minority 0.12 × 2, 0.03 × 3.", "The band gap is indirect, from a point near k = (0, 0.52, 0) to the zone-boundary point k = (0, 1, 0). At their nearest, the two edges' k-points lie 0.26 Å⁻¹ apart. Both edges of the gap belong to the majority spin. The least direct gap within one spin lies at the zone-boundary point k = (0, 1, 0). Here k is in the reciprocal axes of the conventional cell."]}, "run_times": {"relaxation_and_ground_state": ["The learned potential PET-OMat, first guess at the structure, which DFT may not use (12 atoms): 8 s on 4 vCPUs (Intel Xeon).", "r²SCAN+U+rVV10 single point, 4 runs (12 atoms): from 16 s (36 k-points, light settings) to 37 s (36 k-points, spin-polarised) on 4 vCPUs (Intel Xeon), summing to 98 s.", "r²SCAN+U+rVV10 single point, 7 runs (spin-polarised): from 7 s (24 atoms, 16 k-points, light settings) to 30 s (24 atoms, 64 k-points) on 16 vCPUs (Intel Xeon), summing to 2.1 min.", "r²SCAN+U+rVV10 relaxation (12 atoms, 36 k-points, spin-polarised, 6 steps): 11 s on 16 vCPUs (AMD EPYC).", "r²SCAN+U+rVV10 single point with band energies, 3 runs (12 atoms, 128 k-points, spin-polarised): from 24 s (bands at 55 k-points) to 31 s (bands at 12 k-points) on 16 vCPUs (Intel Xeon), summing to 84 s.", "r²SCAN+U+rVV10 single point with band energies (12 atoms, 16 k-points, bands at 11 k-points, spin-polarised): 33 s on 4 vCPUs (Intel Xeon).", "r²SCAN+U+rVV10+SOC single point with band energies, 2 runs (12 atoms, 16 k-points): 21 s (with a search for the band edges over many further k-points) and 26 s (bands at 11 k-points) on 16 vCPUs (Intel Xeon).", "Together these used 81 vCPU-minutes."]}}